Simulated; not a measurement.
{"formula": "Ti4TaAl3", "space_group": "P4/mmm", "property": "magnetic ground state among collinear orders", "method": {"name": "r²SCAN", "program": "dft", "known_error": "On metals with no moment on V to Ni or in an f shell in our tests, it told rightly whether a magnet has a net moment or is an antiferromagnet in 4 of 7, gave moments to 7 of 18 that have no magnetic order, and made weak magnets' moments several times too large. Its competing phases and elements may have used any of our builds. Put on one zero, their energies agreed within 0.13 meV per atom in nine of ten, but about one magnetic run in fifty ended in another state."}, "notes": ["The moments are spins alone, and a site's is that within a sphere whose radius is about 0.4 of its atom's shortest bond.", "The values with spin–orbit coupling rest on a further run, with no atom moved and the spins started along c. All the others leave it out."], "caution": "Some of these results are doubtful; see the notes after them.", "structure": {"cell": {"a": 4.09, "c": 7.848}, "sites": [["Ti", "4i", 0, 0.5, 0.252], ["Ta", "1a", 0, 0, 0], ["Al", "1b", 0, 0, 0.5], ["Al", "1c", 0.5, 0.5, 0], ["Al", "1d", 0.5, 0.5, 0.5]], "relaxed_in": "r²SCAN", "starting_structure": "a calculated one from the Alexandria database"}, "values": {"magnetic_order": "antiferromagnetic", "kind_of_order_is_decided_in_this_method": false, "net_moment_μB_per_formula_unit": 0.0, "site_moments_μB": {"Ti": [0.24, -0.24]}, "with_spin_orbit": {"sizes_of_spin_moments_μB": {"Ti": 0.15}}, "without_it_on_the_same_k_points": {"sizes_of_spin_moments_μB": {"Ti": 0.19}}, "list_of_orders": [{"order": "the ground state's order (spins opposed in all of the Ti–Ti pairs at 2.89 Å)", "energy_meV_per_magnetic_atom": -0.8}, {"order": "no moments", "energy_meV_per_magnetic_atom": 0}]}, "ground_state": {"method": "r²SCAN", "program": "dft", "energy_above_hull_meV_per_atom": 34}, "notes_on_the_results": {"notes": ["By their coarse meshes of k-points, the list's energies can be several meV off.", "The magnetic order is undecided, since the lowest states are too close to rank with confidence. The values are for one of them. Spins are opposed in all of the Ti–Ti pairs at 2.89 Å and in all at 3.89 Å. The spins form alternating (101) layers, 1.8 Å apart. Only some starts reach its moments, and DFT often gives such a metal moments that the real one lacks, so this one's may not be real.", "This is the lowest state found from 20 collinear starts. The list's distances and energies, per Ti, are from rougher runs with fewer k-points, on the structure relaxed from parallel spins. With the full k-points, and relaxed only where that promised a gain, this state lies 1.1 meV per Ti below the state without moments. Relaxing this order promised next to no gain, so its structure is the one to which the parallel start relaxed."]}}